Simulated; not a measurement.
{"formula": "KC6HO4Cl2·2H2O", "space_group": "P2_1/c", "property": "orbital make-up of the electronic states", "method": {"name": "r²SCAN+rVV10, with Löwdin's projections of the states", "program": "our DFT code", "known_error": "In our tests on 61 crystals, our DFT code and VASP agreed within 0.05 eV on a centre and 1 point on a share nine times in ten, but another choice of orbitals often changes a share by 10 to 60% of itself, and typically moves a centre by 0.1 eV, or by 0.3 for an early metal's d and 0.7 for a metal's p."}, "notes": ["Our DFT code projects the states on free atoms' orbitals, made orthogonal by Löwdin's method, and our own script averages over energy, so counts and shares are approximate.", "A shell's centre is the mean energy of the middle 80% of its filled states, over all its element's atoms, and its marks are the means around their 10% and 90% points. Its count includes its share of the bonds, so a formally empty shell has one too.", "What a shell has below the lowest energy that is counted, as in the 2s bands of N, O and F, is left out, so its count can be short.", "Energies are from the valence-band top, and states are counted down to −12 eV, or −17 for K 3p. A shell may have gaps between its marks, so its centre is a mean and needn't be a level. Weight in a distant band can pull a mark far out, and the centre too.", "The shares of the highest filled and the lowest empty state are means over any states that are degenerate with them. Those within 0.3 eV can differ, since a flatter band nearby can outweigh that state.", "The rest of the states lies in shells that aren't named, such as most elements' outer s, or in no orbital, as between the atoms. Most metals' empty p shells aren't projected on, so their neighbours' counts and shares take in part of that weight.", "The remaining notes are on the crystal's structure and ground state.", "The gap in r²SCAN+rVV10 is typically 20 to 30% too narrow, by our tests."], "structure": {"cell": {"a": 9.828, "b": 15.208, "c": 6.166, "beta": 98.15}, "sites": [["K", "4e", 0.1845, 0.0579, 0.1559], ["H", "4e", 0.2103, 0.2114, 0.8088], ["H", "4e", 0.3341, 0.1108, 0.6603], ["H", "4e", 0.3629, 0.2109, 0.9253], ["H", "4e", 0.3755, 0.0228, 0.5508], ["H", "4e", 0.4985, 0.6555, 0.9578], ["C", "4e", 0.0503, 0.7347, 0.3473], ["C", "4e", 0.1059, 0.6798, 0.8677], ["C", "4e", 0.1517, 0.6573, 0.3782], ["C", "4e", 0.2481, 0.6614, 0.8993], ["C", "4e", 0.2968, 0.6769, 0.4084], ["C", "4e", 0.3441, 0.7385, 0.9218], ["O", "4e", 0.0741, 0.217, 0.191], ["O", "4e", 0.1058, 0.5822, 0.3771], ["O", "4e", 0.2872, 0.173, 0.8674], ["O", "4e", 0.3011, 0.5869, 0.9078], ["O", "4e", 0.3722, 0.0861, 0.5331], ["O", "4e", 0.4757, 0.7206, 0.9547], ["Cl", "4e", 0.0049, 0.0917, 0.6523], ["Cl", "4e", 0.4106, 0.5901, 0.4325]], "relaxed_in": "r²SCAN+rVV10", "starting_structure": "a measured one from the Crystallography Open Database"}, "values": {"filled_shells": {"K 3p": {"electrons_per_atom": 6.0, "centre_eV": -11.74, "lower_mark_eV": -11.8, "upper_mark_eV": -11.7}, "H 1s": {"electrons_per_atom": 0.4, "centre_eV": -7.75, "lower_mark_eV": -9.6, "upper_mark_eV": -4.6}, "C 2p": {"electrons_per_atom": 2.2, "centre_eV": -5.93, "lower_mark_eV": -9.9, "upper_mark_eV": -0.9}, "O 2p": {"electrons_per_atom": 4.7, "centre_eV": -4.26, "lower_mark_eV": -8.3, "upper_mark_eV": -1.3}, "Cl 3p": {"electrons_per_atom": 5.0, "centre_eV": -3.61, "lower_mark_eV": -6.8, "upper_mark_eV": -1.7}}, "shares_within_0.3_eV_of_the_valence_band_top_percent": {"C 2p": 46, "O 2p": 32, "Cl 3p": 20, "the rest": 2}, "shares_within_0.3_eV_of_the_conduction_band_bottom_percent": {"C 2p": 53, "O 2p": 43, "Cl 3p": 1, "the rest": 3}, "shares_of_the_highest_filled_state_percent": {"C 2p": 49, "O 2p": 27, "Cl 3p": 22, "the rest": 2}, "shares_of_the_lowest_empty_state_percent": {"C 2p": 51, "O 2p": 45, "Cl 3p": 1, "the rest": 3}}, "ground_state": {"method": "r²SCAN+rVV10", "program": "our DFT code", "energy_above_hull_meV_per_atom": 228, "magnetic_order": "none"}, "notes_on_the_results": {"notes": ["The highest energy at which K 3p holds most of the states is −11.65 eV, and the next band begins 0.85 eV above that.", "The remaining notes are on the crystal's structure and ground state.", "Its volume ends 7% smaller than in the measured structure from which it began. The calculation leaves out thermal and zero-point expansion."]}, "run_times": {"this_property": ["Our DFT code, r²SCAN+rVV10 single point with density of states (80 atoms, 36 k-points, 216-point k-mesh for the density of states): 4.4 min on 16 vCPUs (AMD EPYC)."]}}